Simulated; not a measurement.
{"material": "I4₁/amd YSi₂(001) on Pmmn Cu₃Sn(001)", "family": "joints between two conductors", "design": {"substrate": "Cu3Sn", "film": "YSi2", "fit": 1}, "method": "One abrupt interface between two stoichiometric slabs in vacuum, at 0 K, with the film strained to the substrate. Indices are on the axes of each space group's standard setting. Each crystal was relaxed beforehand in r²SCAN+rVV10 in VASP. The learned potential PET-MAD ranked its faces and endings, and with D3 chose the arrangement, and but for magnetic metals and some other magnets set the film's thinning and inner displacements and each slab's far face, which DFT holds as they are. r²SCAN+rVV10 in our DFT code (PAW, 480 eV, dipole correction) relaxed up to 6 Å on each side of the interface, and the same atoms of each slab alone, for up to three pairs of endings. The values are those of the pair with the highest work of separation less the cost of its two cuts, which is the potential's less what the bare slabs gain in DFT.", "check_against_measurements": {"summary": "The works were compared with published values for 30 pairs. The 6 pairs of solid elements, whose values rest on estimated surface energies, were 0.27 J/m² off (root mean square), but the 24 of a metal on a carbide, nitride or boride, mostly measured as liquid drops and then raised by 28% (the median by which the solid metals' calculated surface energies exceed their liquids' measured surface tensions), were 1.3 J/m² too high on average, and their differences hardly beat predicting none (1.15 against 1.26 J/m²). The work functions of 41 faces, nearly all of elements, were 0.31 eV off, and 0.11 eV too low on average. Works between other compounds, and the distance, are unchecked. About a fifth of the library was added after this comparison: most of its magnets, ordered alloys and semimetals, every crystal of over 24 atoms, and those with Pr, Nd or a noble gas.", "properties": {"work of separation": {"bar": "missed, with an error in a change of 1.18 J/m², against a bar of 0.45 and 1.44 for predicting no change", "least_change_taken_as_resolved": "1.45 J/m²"}, "contact potential": {"bar": "missed, with an error in a change of 0.41 eV, against a bar of 0.30 and 0.82 for predicting no change", "least_change_taken_as_resolved": "0.45 eV"}}}, "warnings": ["Nothing tests how far the two crystals would react in time, or whether this interface could be grown. Other faces, endings or oxygen contents can give very different values."], "caution": "Some of these results are doubtful; see the notes after them.", "substrate": {"formula": "Cu3Sn", "space_group": "Pmmn", "lattice_lengths_A": [4.282, 5.459, 4.757], "face": "(001)", "cells_in_the_ending": 1, "outer_planes_before_relaxing": "CuSn, Cu₂ at 0.9 Å, Cu₂ at 2.4 Å", "on_the_relaxed_bare_face": "each element's outermost atom lies at a depth of 0.0 Å for Sn and 0.4 Å for Cu", "bare_work_function_eV": 4.64}, "film": {"formula": "YSi2", "space_group": "I4_1/amd", "lattice_lengths_A": [3.953, 3.953, 14.593], "face": "(001)", "cells_in_the_ending": 1, "outer_planes_before_relaxing": "Si, Y at 1.2 Å, Si at 2.4 Å", "on_the_relaxed_bare_face": "each element's outermost atom lies at a depth of 0.0 Å for Si and 1.1 Å for Y", "note": "The lattice lengths are the unstrained crystal's, and the bare levels the strained film's.", "bare_work_function_eV": 4.55}, "fit": "6 cells of YSi₂(001) on 4 of Cu₃Sn(001), with [1-10] along [010], in 93.5 Å² and 168 atoms; the film is strained by +2.1% and −2.3% in the plane and +0.3% along its normal", "values": {"work_of_separation_J_per_m2": 1.88, "shortest_distance_across_A": 2.27, "contact_potential_eV": -0.1}, "standard_errors": {}, "definitions": {"work_of_separation_J_per_m2": "The energy to part the interface into two relaxed slabs, with the film still strained.", "shortest_distance_across_A": "The shortest distance between an atom of the substrate and one of the film.", "contact_potential_eV": "The film's work function less the substrate's, on the bare faces that join."}, "search": ["the learned potential PET-MAD, with D3's dispersion, relaxed 32 placings, and has a work of separation of 1.98 J/m² for this one", "Cu₃Sn ends, before relaxing and in one cell of its face, in CuSn, Cu₂ at 0.9 Å, Cu₂ at 2.4 Å", "YSi₂ ends, before relaxing and in one cell of its face, in Si, Y at 1.2 Å, Si at 2.4 Å"], "other_endings": [], "bonding": "shortest distance across 2.27 Å (Si–Cu, the film's atom first); contacts within 1.17 times their covalent radii and 0.7 Å of both atoms' shortest: Si–Cu 17.1 per nm² at 2.27–2.69 Å, Si–Sn 4.3 per nm² at 2.61–2.92 Å, Y–Sn 4.3 per nm² at 3.27–3.38 Å, Y–Cu 2.1 per nm² at 3.51–3.57 Å", "structure": {"cell_A": [[0.0, 5.459, 0.0], [-17.128, 0.0, 0.0], [0.0, 0.0, 40.96]], "symbols": "Sn Cu Cu Cu Cu Cu Cu Sn Sn Cu Cu Cu Cu Cu Cu Sn Sn Cu Cu Cu Cu Cu Cu Sn Sn Cu Cu Cu Cu Cu Cu Sn Sn Cu Cu Cu Cu Cu Cu Sn Sn Cu Cu Cu Cu Cu Cu Sn Sn Cu Cu Cu Cu Cu Cu Sn Sn Cu Cu Cu Cu Cu Cu Sn Sn Cu Cu Cu Cu Cu Cu Sn Sn Cu Cu Cu Cu Cu Cu Sn Sn Cu Cu Cu Cu Cu Cu Sn Sn Cu Cu Cu Cu Cu Cu Sn Si Y Si Si Y Si Si Y Si Si Y Si Si Y Si Si Y Si Si Y Si Si Y Si Si Y Si Si Y Si Si Y Si Si Y Si Si Y Si Si Y Si Si Y Si Si Y Si Si Y Si Si Y Si Si Y Si Si Y Si Si Y Si Si Y Si Si Y Si Si Y Si", "substrate_atoms": 96, "positions_from_the_learned_potential_A": [[-10.71, 0.0, 6.79], [-10.7, 2.73, 7.19], [-12.85, 4.07, 7.72], [-12.84, 1.39, 7.71], [-10.7, 4.15, 9.24], [-10.7, 1.31, 9.24], [-12.85, 0.0, 9.86], [-12.84, 2.73, 10.09], [-10.7, 0.0, 11.6], [-10.7, 2.73, 11.78], [-12.85, 4.08, 12.48], [-12.85, 1.38, 12.48], [-10.7, 4.11, 13.96], [-10.7, 1.35, 13.96], [-12.83, 5.46, 14.62], [-12.84, 2.72, 14.84], [-10.7, 5.38, 16.34], [-10.7, 2.62, 16.49], [-12.84, 3.98, 17.3], [-12.81, 1.32, 17.28], [-10.71, 3.94, 18.6], [-10.71, 1.21, 18.75], [-12.64, 5.28, 19.65], [-12.81, 2.55, 19.72], [-6.42, 0.0, 6.79], [-6.42, 2.73, 7.19], [-8.56, 4.07, 7.72], [-8.56, 1.39, 7.71], [-6.42, 4.15, 9.24], [-6.42, 1.31, 9.24], [-8.57, 0.0, 9.86], [-8.56, 2.73, 10.09], [-6.42, 0.0, 11.6], [-6.42, 2.73, 11.78], [-8.56, 4.08, 12.48], [-8.56, 1.38, 12.48], [-6.42, 4.11, 13.96], [-6.42, 1.35, 13.96], [-8.58, 5.45, 14.62], [-8.56, 2.72, 14.84], [-6.48, 5.45, 16.32], [-6.42, 2.76, 16.5], [-8.57, 3.98, 17.3], [-8.59, 1.31, 17.28], [-6.48, 4.12, 18.74], [-6.33, 1.44, 18.55], [-8.81, 5.26, 19.66], [-8.59, 2.54, 19.72], [-2.14, 0.0, 6.79], [-2.14, 2.73, 7.19], [-4.28, 4.07, 7.72], [-4.28, 1.39, 7.71], [-2.14, 4.15, 9.24], [-2.14, 1.31, 9.24], [-4.28, 0.0, 9.86], [-4.28, 2.73, 10.09], [-2.14, 0.0, 11.6], [-2.14, 2.73, 11.78], [-4.28, 4.08, 12.48], [-4.28, 1.38, 12.48], [-2.14, 4.11, 13.96], [-2.14, 1.35, 13.96], [-4.31, 0.01, 14.63], [-4.29, 2.75, 14.81], [-2.14, 5.42, 16.24], [-2.14, 2.73, 16.48], [-4.31, 4.16, 17.21], [-4.27, 1.31, 17.09], [-2.14, 4.17, 18.64], [-2.13, 1.22, 18.52], [-4.14, 0.01, 19.7], [-4.14, 2.68, 19.39], [-14.99, 0.0, 6.79], [-14.99, 2.73, 7.19], [-0.0, 4.07, 7.72], [-17.13, 1.39, 7.71], [-14.99, 4.15, 9.24], [-14.99, 1.31, 9.24], [-0.0, 0.0, 9.86], [-17.13, 2.73, 10.09], [-14.99, 0.0, 11.6], [-14.99, 2.73, 11.78], [0.0, 4.08, 12.48], [0.0, 1.38, 12.48], [-14.99, 4.11, 13.96], [-14.99, 1.35, 13.96], [-17.1, 0.02, 14.63], [-17.12, 2.75, 14.81], [-14.92, 5.45, 16.32], [-14.99, 2.77, 16.51], [-17.1, 4.17, 17.21], [-0.01, 1.32, 17.07], [-14.92, 4.13, 18.75], [-15.05, 1.44, 18.55], [-0.25, 0.03, 19.8], [-0.11, 2.68, 19.37], [-6.43, 0.08, 34.17], [-3.57, 0.09, 33.07], [-6.43, 0.09, 31.88], [-5.0, 1.45, 30.63], [-5.0, 4.18, 29.43], [-5.0, 1.45, 28.31], [-3.58, 0.08, 27.06], [-6.45, 0.07, 25.9], [-3.49, 0.07, 24.73], [-4.96, 4.11, 23.63], [-4.96, 1.39, 22.52], [-5.26, 4.07, 21.32], [-12.14, 0.08, 34.17], [-9.28, 0.09, 33.07], [-12.14, 0.09, 31.88], [-10.71, 1.45, 30.63], [-10.71, 4.18, 29.43], [-10.71, 1.45, 28.31], [-9.28, 0.08, 27.06], [-12.12, 0.09, 25.9], [-9.32, 0.13, 24.7], [-10.72, 4.23, 23.38], [-10.7, 1.53, 22.16], [-10.73, 4.37, 20.95], [-9.28, 2.81, 34.17], [-6.43, 2.82, 33.07], [-9.28, 2.82, 31.88], [-7.85, 4.18, 30.63], [-7.85, 1.45, 29.43], [-7.85, 4.18, 28.31], [-6.43, 2.81, 27.06], [-9.31, 2.83, 25.91], [-6.52, 2.75, 24.73], [-7.89, 1.41, 23.32], [-7.94, 4.14, 22.47], [-6.67, 0.31, 20.5], [-0.72, 0.08, 34.17], [-14.99, 0.09, 33.07], [-0.72, 0.09, 31.88], [-16.42, 1.45, 30.63], [-16.42, 4.18, 29.43], [-16.42, 1.45, 28.31], [-14.99, 0.08, 27.06], [-0.72, 0.09, 25.95], [-14.9, 0.14, 24.73], [-16.46, 4.21, 23.65], [-16.46, 1.45, 22.53], [-16.21, 4.1, 21.34], [-14.99, 2.81, 34.17], [-12.13, 2.82, 33.07], [-14.99, 2.82, 31.88], [-13.56, 4.18, 30.63], [-13.56, 1.45, 29.43], [-13.56, 4.18, 28.31], [-12.14, 2.81, 27.06], [-14.97, 2.82, 25.91], [-12.1, 2.81, 24.69], [-13.51, 1.47, 23.32], [-13.51, 4.18, 22.46], [-14.79, 0.33, 20.52], [-3.57, 2.81, 34.17], [-0.72, 2.82, 33.07], [-3.58, 2.82, 31.88], [-2.14, 4.18, 30.63], [-2.14, 1.45, 29.43], [-2.14, 4.18, 28.31], [-0.72, 2.81, 27.06], [-3.58, 2.79, 25.93], [-0.82, 2.79, 24.71], [-2.14, 1.37, 23.34], [-2.18, 4.06, 22.15], [-2.15, 1.22, 20.95]], "relaxed_positions_A": [[-10.71, 0.0, 6.79], [-10.7, 2.73, 7.19], [-12.85, 4.07, 7.72], [-12.84, 1.39, 7.71], [-10.7, 4.15, 9.24], [-10.7, 1.31, 9.24], [-12.85, 0.0, 9.86], [-12.84, 2.73, 10.09], [-10.7, 0.0, 11.6], [-10.7, 2.73, 11.78], [-12.85, 4.08, 12.48], [-12.85, 1.38, 12.48], [-10.7, 4.11, 13.96], [-10.7, 1.35, 13.96], [-12.83, 5.46, 14.6], [-12.84, 2.72, 14.88], [-10.7, 5.38, 16.36], [-10.7, 2.62, 16.54], [-12.84, 3.96, 17.36], [-12.81, 1.33, 17.35], [-10.72, 3.95, 18.64], [-10.71, 1.22, 18.78], [-12.65, 5.29, 19.67], [-12.81, 2.56, 19.84], [-6.42, 0.0, 6.79], [-6.42, 2.73, 7.19], [-8.56, 4.07, 7.72], [-8.56, 1.39, 7.71], [-6.42, 4.15, 9.24], [-6.42, 1.31, 9.24], [-8.57, 0.0, 9.86], [-8.56, 2.73, 10.09], [-6.42, 0.0, 11.6], [-6.42, 2.73, 11.78], [-8.56, 4.08, 12.48], [-8.56, 1.38, 12.48], [-6.42, 4.11, 13.96], [-6.42, 1.35, 13.96], [-8.57, 5.46, 14.6], [-8.56, 2.72, 14.88], [-6.49, 5.45, 16.37], [-6.43, 2.76, 16.58], [-8.57, 3.96, 17.38], [-8.59, 1.32, 17.38], [-6.5, 4.14, 18.81], [-6.33, 1.45, 18.65], [-8.82, 5.26, 19.71], [-8.62, 2.54, 19.84], [-2.14, 0.0, 6.79], [-2.14, 2.73, 7.19], [-4.28, 4.07, 7.72], [-4.28, 1.39, 7.71], [-2.14, 4.15, 9.24], [-2.14, 1.31, 9.24], [-4.28, 0.0, 9.86], [-4.28, 2.73, 10.09], [-2.14, 0.0, 11.6], [-2.14, 2.73, 11.78], [-4.28, 4.08, 12.48], [-4.28, 1.38, 12.48], [-2.14, 4.11, 13.96], [-2.14, 1.35, 13.96], [-4.31, 0.01, 14.62], [-4.3, 2.74, 14.85], [-2.15, 5.42, 16.26], [-2.14, 2.73, 16.52], [-4.31, 4.15, 17.29], [-4.28, 1.33, 17.17], [-2.14, 4.19, 18.68], [-2.13, 1.22, 18.55], [-4.15, 0.04, 19.74], [-4.12, 2.71, 19.5], [-14.99, 0.0, 6.79], [-14.99, 2.73, 7.19], [0.0, 4.07, 7.72], [-17.13, 1.39, 7.71], [-14.99, 4.15, 9.24], [-14.99, 1.31, 9.24], [-0.0, 0.0, 9.86], [-17.13, 2.73, 10.09], [-14.99, 0.0, 11.6], [-14.99, 2.73, 11.78], [0.0, 4.08, 12.48], [0.0, 1.38, 12.48], [-14.99, 4.11, 13.96], [-14.99, 1.35, 13.96], [-17.1, 0.01, 14.62], [-17.12, 2.74, 14.84], [-14.92, 5.45, 16.35], [-14.99, 2.76, 16.55], [-17.11, 4.15, 17.27], [-0.0, 1.33, 17.15], [-14.92, 4.15, 18.77], [-15.05, 1.46, 18.61], [-0.17, 0.04, 19.78], [-0.13, 2.71, 19.47], [-6.41, 0.1, 34.28], [-3.55, 0.1, 33.18], [-6.41, 0.1, 31.99], [-4.98, 1.46, 30.73], [-4.98, 4.19, 29.54], [-4.98, 1.46, 28.42], [-3.55, 0.09, 27.16], [-6.43, 0.08, 26.02], [-3.46, 0.09, 24.81], [-4.97, 4.14, 23.72], [-4.96, 1.4, 22.61], [-5.23, 4.11, 21.41], [-12.12, 0.1, 34.28], [-9.26, 0.1, 33.18], [-12.12, 0.1, 31.99], [-10.69, 1.46, 30.73], [-10.69, 4.19, 29.54], [-10.69, 1.46, 28.42], [-9.26, 0.09, 27.16], [-12.11, 0.09, 25.98], [-9.33, 0.12, 24.78], [-10.71, 4.23, 23.42], [-10.7, 1.54, 22.27], [-10.75, 4.43, 20.95], [-9.26, 2.83, 34.28], [-6.4, 2.83, 33.18], [-9.26, 2.83, 31.99], [-7.83, 4.19, 30.73], [-7.83, 1.47, 29.54], [-7.83, 4.19, 28.42], [-6.41, 2.82, 27.16], [-9.29, 2.83, 25.98], [-6.5, 2.74, 24.82], [-7.89, 1.42, 23.42], [-7.9, 4.15, 22.59], [-6.69, 0.32, 20.59], [-0.7, 0.1, 34.28], [-14.97, 0.1, 33.18], [-0.7, 0.1, 31.99], [-16.4, 1.46, 30.73], [-16.4, 4.19, 29.54], [-16.4, 1.46, 28.42], [-14.97, 0.09, 27.16], [-0.71, 0.11, 26.03], [-14.91, 0.15, 24.82], [-16.45, 4.21, 23.74], [-16.46, 1.45, 22.6], [-16.21, 4.11, 21.42], [-14.97, 2.83, 34.28], [-12.11, 2.83, 33.18], [-14.97, 2.83, 31.99], [-13.54, 4.19, 30.73], [-13.54, 1.47, 29.54], [-13.54, 4.19, 28.42], [-12.12, 2.82, 27.16], [-14.95, 2.84, 26.01], [-12.07, 2.82, 24.77], [-13.51, 1.49, 23.44], [-13.53, 4.2, 22.57], [-14.78, 0.32, 20.56], [-3.55, 2.83, 34.28], [-0.7, 2.83, 33.18], [-3.55, 2.83, 31.99], [-2.12, 4.19, 30.73], [-2.12, 1.47, 29.54], [-2.12, 4.19, 28.42], [-0.7, 2.82, 27.16], [-3.55, 2.8, 26.01], [-0.83, 2.78, 24.79], [-2.13, 1.38, 23.37], [-2.16, 4.06, 22.25], [-2.14, 1.19, 20.95]], "largest_force_eV_per_A": 0.018}, "notes_on_the_results": {"warnings": ["The joined cell has rearranged, moving an atom of Si in YSi₂ by 1.8 Å, and another search could end elsewhere."]}, "run_times": ["structure search with the learned potential PET-MAD and D3 (168 atoms): 217 s on 16 vCPUs (Intel Xeon).", "r²SCAN+rVV10 relaxation of a slab in our DFT code, 3 runs (72 to 168 atoms): 81 to 885 s each on 16 vCPUs (AMD EPYC, Intel Xeon).", "r²SCAN+rVV10 single point of a slab in our DFT code, 3 runs (72 to 168 atoms): 54 to 432 s each on 16 vCPUs (AMD EPYC, Intel Xeon)."]}